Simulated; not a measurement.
{"formula": "Rb2PoBr2Cl4", "space_group": "I4/m", "property": "relaxed structure and formation energy", "method": {"name": "r²SCAN+rVV10", "program": "our DFT code", "known_error": "On compounds with a large volume per atom in our tests, it missed measured formation enthalpies by 0.06 eV per atom and volumes by 1.7% on average."}, "notes": ["A learned potential took the relaxation's first steps, and DFT finished it. No distortion of lower symmetry was looked for, except any that an order of spins or orbitals brings, so the crystal may be unstable against one.", "The values with spin–orbit coupling rest on a further run, with no atom moved. All the others leave it out. In our tests on six compounds, our DFT code and VASP differed by 0.01 eV per atom on average in the coupling's effect on the formation energy.", "The hull is built from a list of measured and predicted phases of these elements, in the same method. Most of those were relaxed by a learned potential and then loosely by DFT, which in a few left the potential's cell as it was.", "Without spin–orbit coupling, which lowers free atoms of Tl, Pb, Bi and Po, the cohesive energy is too high.", "The density takes Po's mass number as 209.", "Our list of phases has no other structure of this formula, so none was compared.", "Nearly all the compounds of Po from which the hull is built are copies of like elements' compounds, so a missing competing phase is likelier than usual.", "Polonium has no stable isotope, so this crystal is radioactive.", "Without spin–orbit coupling, the gap in r²SCAN+rVV10 of a compound of Pb, Bi or Po can be far wider than the real one, as it is in PbTe and Bi₂Te₃.", "With spin–orbit coupling a gap in r²SCAN+rVV10 is usually too narrow, so it needn't be nearer the real one than the gap without."], "structure": {"cell": {"a": 7.284, "c": 10.787}, "sites": [["Rb", "4d", 0, 0.5, 0.25], ["Po", "2a", 0, 0, 0], ["Br", "4e", 0, 0, 0.2563], ["Cl", "8h", 0.2018, 0.2955, 0]], "relaxed_in": "r²SCAN+rVV10", "before_relaxation": {"source": "a guess, made by putting other elements into another crystal's structure, with its cell estimated from like compounds, by learned potentials and a fit to DFT's volumes", "space_group": "I4/m", "cell": {"a": 7.456, "c": 10.696}, "sites": [["Rb", "4d", 0, 0.5, 0.25], ["Po", "2a", 0, 0, 0], ["Br", "4e", 0, 0, 0.2577], ["Cl", "8h", 0.2017, 0.285, 0]]}}, "values": {"formation_energy_eV_per_atom": -1.514, "energy_above_hull_meV_per_atom": 0, "cohesive_energy_eV_per_atom": 2.88, "band_gap_eV": 3.19, "gap_is_direct": false, "least_direct_gap_eV": 3.51, "density_g_per_cm3": 3.95, "volume_Å3_per_atom": 31.8, "magnetic_order": "none", "formation_energy_with_spin_orbit_eV_per_atom": -1.454, "band_gap_with_spin_orbit_eV": 2.21, "least_direct_gap_with_spin_orbit_eV": 2.56, "dimensions_of_bonding": 3, "is_polar": false, "nearest_neighbours_Å": {"Po–Cl": 2.61, "Po–Br": 2.76, "Rb–Cl": 3.41}, "neighbours": {"Rb": "8 Cl (4 at 3.41 and 4 at 4.08 Å) and 4 Br at 3.64 Å [distorted RbCl₈Br₄ cuboctahedron]", "Po": "4 Cl at 2.61 Å and 2 Br at 2.76 Å [PoCl₄Br₂ octahedron]", "Br": "1 Po at 2.76 Å and 4 Rb at 3.64 Å", "Cl": "1 Po at 2.61 Å and 4 Rb (2 at 3.41 and 2 at 4.08 Å)"}, "lowest_mixture_of_other_formulas": [{"formula": "Rb2PoCl6", "space_group": "Fm-3m", "share_of_atoms": 0.667, "formation_energy_eV_per_atom": -1.64, "structure_is_by_analogy": true}, {"formula": "Rb2PoBr6", "space_group": "I4/m", "share_of_atoms": 0.333, "formation_energy_eV_per_atom": -1.263, "structure_is_by_analogy": true}], "energy_above_that_mixture_meV_per_atom": 0}, "notes_on_the_results": {"notes": ["The formation energy is relative to bcc Rb, simple cubic Po, solid Br₂ and Cl₂ molecules.", "The relaxed crystal is itself among the listed phases, one built by analogy with a form of Rb₂TeBr₂Cl₄.", "No moments survive from a start with parallel spins.", "The band gap is indirect, from the zone-boundary point k = (0, 0, 1) to the zone-boundary point k = (0.5, 0, 0.5). The least direct gap lies at the zone-boundary point k = (0.5, 0, 0.5). Here k is in the reciprocal axes of the conventional cell."]}, "run_times": {"relaxation_and_ground_state": ["The learned potential PET-MAD, first guess at the structure, which DFT may not use (9 atoms): 10 s on 4 vCPUs (AMD EPYC).", "Our DFT code, r²SCAN+rVV10 single point, 3 runs (9 atoms): from 17 s (5×5×5 k-mesh) to 34 s (3×3×3 k-mesh, spin-polarised) on 4 vCPUs, summing to 71 s.", "Our DFT code, r²SCAN+rVV10 relaxation (9 atoms, 3×3×3 k-mesh, 8 steps): 59 s on 4 vCPUs (AMD EPYC).", "Our DFT code, r²SCAN+rVV10 single point with band energies (9 atoms, 4×4×4 k-mesh, bands at 54 k-points): 13 s on 16 vCPUs (Intel Xeon).", "Our DFT code, r²SCAN+rVV10 single point with band energies (9 atoms, 4×4×4 k-mesh, bands at 29 k-points): 30 s on 4 vCPUs (Intel Xeon).", "Our DFT code, r²SCAN+rVV10+SOC single point with band energies, 2 runs (9 atoms, 3×3×3 k-mesh): 30 s (bands at 9 k-points) and 76 s (with a search for the band edges over many further k-points) on 16 vCPUs (Intel Xeon).", "Together these used 43 vCPU-minutes."]}}